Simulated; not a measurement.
{"formula": "Al2Si2O5(OH)4", "space_group": "Cc", "property": "band gap under pressure", "method": {"name": "r²SCAN+rVV10, from cells of slightly less and more volume with the shape and atoms relaxed, at 0 K", "program": "dft", "known_error": "In our tests of r²SCAN on nine mostly stiff crystals without moments, the gap's dE/d ln V was on average 1.0 eV from the measured one and its dE/dP 7 meV per GPa, though a soft crystal's error per GPa can be many times that."}, "notes": ["The remaining notes are on the crystal's structure and ground state.", "The gap in r²SCAN+rVV10 is typically 20 to 30% too narrow, by our tests."], "caution": "Some of these results are doubtful; see the notes after them.", "structure": {"cell": {"a": 5.14, "b": 8.928, "c": 14.252, "beta": 96.56}, "sites": [["Al", "4a", 0, 0.0846, 0], ["Al", "4a", 0.0053, 0.2503, 0.499], ["H", "4a", 0.1226, 0.2459, 0.8694], ["H", "4a", 0.1421, 0.0803, 0.3716], ["H", "4a", 0.1085, 0.4427, 0.3748], ["H", "4a", 0.4311, 0.1784, 0.574], ["Si", "4a", 0.4069, 0.1009, 0.1923], ["Si", "4a", 0.4194, 0.4296, 0.1932], ["O", "4a", 0.099, 0.0817, 0.4356], ["O", "4a", 0.1523, 0.4939, 0.2282], ["O", "4a", 0.1602, 0.0327, 0.2406], ["O", "4a", 0.173, 0.3913, 0.4317], ["O", "4a", 0.1742, 0.2262, 0.9353], ["O", "4a", 0.3374, 0.2719, 0.5755], ["O", "4a", 0.3422, 0.1108, 0.0799], ["O", "4a", 0.4114, 0.4209, 0.0805], ["O", "4a", 0.4651, 0.2642, 0.2402]], "relaxed_in": "r²SCAN+rVV10", "starting_structure": "a measured one from the Crystallography Open Database"}, "values": {"gap_slope_with_pressure_meV_per_GPa": null, "gap_slope_with_log_volume_eV": null, "least_direct_gap_slope_with_log_volume_eV": null, "hydrostatic_bulk_modulus_GPa": null}, "ground_state": {"method": "r²SCAN+rVV10", "program": "dft", "energy_above_hull_meV_per_atom": 10, "band_gap_eV": 5.75, "magnetic_order": "none"}, "notes_on_the_results": {"notes": ["Under pressure the cell shears or folds, by up to 8.2%, so no slope is given.", "Its elastic constants didn't settle whether the structure is mechanically stable, and these results are for it with its symmetry kept."]}, "run_times": {"this_property": ["r²SCAN+rVV10 relaxation in a fixed cell, 5 runs (34 atoms, 120 k-points): from 20 s (1 step) to 70 s (11 steps) on 16 vCPUs (AMD EPYC), summing to 3.8 min."]}}